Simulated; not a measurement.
{"formula": "PbO", "space_group": "Pnma", "property": "Bader charges", "method": {"name": "r²SCAN+rVV10, with Bader's analysis of the density", "program": "our DFT code", "known_error": "In our tests on over 100 crystals, our DFT code's and VASP's mean charges of an element differed by 0.01 e in the median, and by about 0.3 e at most, in perchlorates, where our DFT code's match a calculation with all the electrons."}, "notes": ["A Bader charge is not an oxidation state: in a salt it's usually smaller, and in an alloy it also counts how the atoms share the space.", "Our own script averages the atoms' charges, and gives any maximum of the density on a bond between two like atoms of a non-metal or metalloid to those atoms.", "The values leave out spin–orbit coupling.", "The remaining notes are on the crystal's structure and ground state.", "The gap in r²SCAN+rVV10 is typically 20 to 30% too narrow, by our tests.", "With spin–orbit coupling a gap in r²SCAN+rVV10 is usually too narrow, so it needn't be nearer the real one than the gap without."], "caution": "The crystal's structure or ground state is in some doubt; see the notes after the results.", "structure": {"cell": {"a": 12.053, "b": 3.495, "c": 3.567}, "sites": [["Pb", "4c", 0.1353, 0.25, 0.2416], ["O", "4c", 0.3175, 0.25, 0.1539]], "relaxed_in": "r²SCAN+rVV10", "starting_structure": "a calculated one from the Open Quantum Materials Database"}, "values": {"mean_charges_e": {"Pb": 1.23, "O": -1.23}, "mean_basin_volumes_Å3": {"Pb": 24.0, "O": 13.5}}, "ground_state": {"method": "r²SCAN+rVV10", "program": "our DFT code", "energy_above_hull_meV_per_atom": 35, "magnetic_order": "none"}, "notes_on_the_results": {"notes": ["The remaining notes are on the crystal's structure and ground state.", "The crystal lies 35 meV per atom above another structure of this formula, a measured one (COD 9012701) in space group P4/nmm."]}, "run_times": {"this_property": ["Our DFT code, r²SCAN+rVV10 single point with Bader charges (8 atoms, 256 k-points): 16 s on 4 vCPUs (AMD EPYC)."]}}